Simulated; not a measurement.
{"formula": "Ga2AlSb3", "space_group": "I-4m2", "property": "point defect", "of": {"defect": "Sb on Al's site"}, "method": {"name": "DD-RSH-CAM supercell at one k-point, with the atoms held where r²SCAN+rVV10 left them after a search in PBEsol, and corrected for its size", "program": "Our DFT code for the hybrid's energies, with VASP 6.6.1 for the search and the defect's orbitals, our DFT code for the band gap and the permittivities, and pydefect 0.10.1 for the correction", "known_error": "This sort of defect wasn't checked systematically, but donors' levels deeper than 0.1 eV were 0.4 eV from measured ones on average, and anion vacancies' 0.2 eV. Those checks against measurement, and any on this hybrid's levels in the notes, took its energies from VASP, and weren't repeated with our DFT code's, which are used here."}, "notes": ["Charges from +2 to −4 were calculated, in a supercell of 54 atoms whose images lie 13.0 Å apart. There, at one mean-value k-point, away from Γ, VASP relaxed 26 defect structures with PBEsol, and then, with r²SCAN+rVV10, the best at each charge that the defect held. A relaxation stops, often at its first step in the second functional, once it is predicted to gain under 4 meV more in the first or 8 meV in the second, and that gain is counted. One that runs out of steps may have up to 50 meV left. The size correction (after Kumagai and Oba) uses a static permittivity of 14.3 to 14.4 by axis.", "Only the nearest neighbours are listed, so longer bonds may be left out.", "The remaining notes are on the crystal's structure and ground state.", "Without spin–orbit coupling, a narrow gap in r²SCAN+rVV10 of a compound of Sb, Te, Hg or Tl can be too wide as well as too narrow.", "With spin–orbit coupling a gap in r²SCAN+rVV10 is usually too narrow, so it needn't be nearer the real one than the gap without."], "values": {"host_band_gap_eV": 1.28, "stable_charges": [2, 1, 0], "transition_levels": [{"charges": "+2/+1", "above_valence_band_eV": 0.45, "below_conduction_band_eV": 0.83}, {"charges": "+1/0", "above_valence_band_eV": 0.75, "below_conduction_band_eV": 0.53}]}, "structure": {"cell": {"a": 4.329, "c": 18.37}, "sites": [["Ga", "4e", 0, 0, 0.3328], ["Al", "2a", 0, 0, 0], ["Sb", "2c", 0, 0.5, 0.25], ["Sb", "4f", 0, 0.5, 0.584]], "relaxed_in": "r²SCAN+rVV10", "starting_structure": "a guess, made by putting other elements into another crystal's structure, and relaxing or resizing it with learned potentials"}, "ground_state": {"method": "r²SCAN+rVV10", "program": "our DFT code", "energy_above_hull_meV_per_atom": 3, "magnetic_order": "none"}, "notes_on_the_results": {"notes": ["VASP then ran DD-RSH-CAM on six of the defect's structures and on the perfect cell, with the atoms held. Those are the states that were stable in r²SCAN or might become so, and the hybrid hasn't tested any other charge. The valence-band top is the perfect cell's highest level, moved by r²SCAN's step from its k-point to the true top, and the gap of 1.3 eV is DD-RSH-CAM's by our DFT code. These values leave out spin–orbit coupling, which narrows the ground state's gap by 0.21 eV. DD-RSH-CAM's share of exact exchange falls from 100% at short range to 8% at long range, which is the inverse of the crystal's electronic permittivity, and is half way between at 0.4 Å. Our DFT code then ran each of VASP's DD-RSH-CAM supercells again, with its own PAW files, starting from VASP's spins, and sought no other spin. The hybrid's energies and forces, the potentials for its size corrections and the perfect cell's levels are all our DFT code's. VASP's runs give only the shapes and heights of the defect's orbitals, which decide whether a state counts, and the atoms' shares of the spin.", "As the Fermi level rises through the gap, the defect's charge goes from +2 to +1, then 0. (+2/+1) lies 0.45 eV above the valence-band top and 0.83 eV below the conduction-band bottom. (+1/0) lies 0.75 eV above the valence-band top and 0.53 eV below the conduction-band bottom. No negative state was found to be stable in the gap (though the crossing (0/−1) lies only 0.07 eV inside the conduction band).", "Counting from the valence-band top, the study from r²SCAN+rVV10's energies, in HSE06's gap of 1.2 eV, has (+2/+1) at 0.33 eV; (+1/0) at 0.75 eV. That puts (+2/+1) 0.85 eV and (+1/0) 0.43 eV below HSE06's conduction-band bottom.", "At a charge of +2, it has 4 Sb at 2.85 Å, where Al had 4 Sb at 2.66 Å. At a charge of +1, with one unpaired electron and 83% of the atoms' spin on five Sb, it has 4 Sb at 2.87 Å, where Al had 4 Sb at 2.66 Å. At a charge of 0, it has 3 Sb at 2.82 Å, 1 Al at 3.24 Å and 2 Ga at 3.35 to 3.42 Å, where Al had 4 Sb at 2.66 Å (of which 1 Sb is now 3.72 Å away), and lies 1.5 Å off the site."]}, "run_times": {"this_property": ["Our DFT code, r²SCAN DFPT permittivity and Born charges with their ground state (6 atoms, 147 k-points, 1,176-point k-mesh for the density and further k-points of its own for the field's response): 60 s on 16 vCPUs (AMD EPYC).", "Our DFT code, RPA@r²SCAN dielectric matrix at one q-point with its ground state (6 atoms, 9 k-points, 718 empty bands, 150 eV screening cutoff): 21 s on 16 vCPUs (AMD EPYC).", "Our DFT code, DD-RSH-CAM single point (6 atoms, 147 k-points): 75 s on 16 vCPUs (AMD EPYC).", "Our DFT code, DD-RSH-CAM's screened stand-in single point with band energies (6 atoms, 147 k-points, bands at 3 k-points): 96 s on 16 vCPUs (AMD EPYC).", "Our DFT code, r²SCAN single point, 2 runs (6 atoms): 6 s (64 k-points) and 9 s (243 k-points) on 4 vCPUs (AMD EPYC).", "Our DFT code, r²SCAN single point with band energies, 3 runs (6 atoms, 147 k-points): from 7 s (bands at 4 k-points) to 14 s (bands at 92 k-points) on 4 vCPUs (AMD EPYC), summing to 29 s.", "Our DFT code, HSE06 single point with band energies (6 atoms, 147 k-points, bands at 3 k-points): 72 s on 16 vCPUs (AMD EPYC).", "Our DFT code, r²SCAN DFPT Γ-point phonons, permittivity and Born charges with their ground state (6 atoms, 147 k-points, 1,176-point k-mesh for the density and further k-points of its own for the field's response): 53 s on 16 vCPUs (AMD EPYC).", "pydefect, finite-size charge corrections, 39 runs: 2 to 4 s each on 4 vCPUs, summing to 86 s.", "Our DFT code, DD-RSH-CAM single point of a supercell, 7 runs (54 atoms, 1 k-point): from 3.2 min to 9.3 min (spin-polarised) on 4 vCPUs (Intel Xeon), summing to 45 min.", "Its runs, timed or not, include those on the perfect crystal, and the semilocal search for the defect's structures."]}}